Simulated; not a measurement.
{"series": "Ions by the loss of Cl from AlClₙ, in the gas", "what_changes": "the number of Cl ligands, n", "about": "These values are gathered from the members' own records, and the series may have further members that aren't given here. A pair of members is compared in the methods that have both. The methods disagree on it if two put it in opposite orders, each by more than any stated margin, and it's otherwise too close to tell if one is within that margin. Signs are counted likewise. A percentage is null where the mean size is within the margin. Agreement between methods doesn't show that they're right.", "quantities": [{"quantity": "the threshold at 0 K of dissociative attachment, with the electron on what is lost, in eV", "methods_and_checks": ["A threshold is the least energy that an electron has to bring for the parts at rest, with no barrier or resonance calculated, and a negative one means that the step gives out energy. Single points in PySCF, in a triple-zeta basis with diffuse functions (quadruple zeta for CCSD(T)), on ωB97X-D3(BJ) structures, with a shared spin–orbit shift and, unless the value is vertical, zero-point energy. A member may never have been made. Each ion has the lowest form that any start reached. Other isomers weren't searched for, and may lie lower. Thresholds of attachment aren't checked against measurements."], "members": [{"member": "e⁻ + AlCl → Al + Cl⁻", "ωB97M-V": 1.72, "PBE0-D3(BJ)": 1.58, "r²SCAN-D4": 1.57, "B2GP-PLYP-D3(BJ)": 1.64, "CCSD(T)": 1.65}, {"member": "e⁻ + AlCl2 → AlCl + Cl⁻", "ωB97M-V": -0.74, "PBE0-D3(BJ)": -0.41, "r²SCAN-D4": -0.24, "B2GP-PLYP-D3(BJ)": -0.52, "CCSD(T)": -0.57}, {"member": "e⁻ + AlCl3 → AlCl2 + Cl⁻", "ωB97M-V": 1.42, "PBE0-D3(BJ)": 1.29, "r²SCAN-D4": 1.29, "B2GP-PLYP-D3(BJ)": 1.37, "CCSD(T)": 1.44}], "agreement": {"margin": 0.05, "all methods": {"on_each_member's_sign": {"agree": 3, "disagree": 0}, "on_each_pair's_order": {"agree": 3, "disagree": 0}}, "PBE0-D3(BJ) against ωB97M-V": {"on_each_member's_sign": {"agree": 3, "disagree": 0}, "on_each_pair's_order": {"agree": 3, "disagree": 0}, "mean_difference": 0.02, "mean_absolute_difference_as_percent_of_the_mean_size": 15.5, "mean_absolute_difference_in_changes_between_members_as_percent_of_their_mean_size": 19.1}, "r²SCAN-D4 against ωB97M-V": {"on_each_member's_sign": {"agree": 3, "disagree": 0}, "on_each_pair's_order": {"agree": 3, "disagree": 0}, "mean_difference": 0.0733, "mean_absolute_difference_as_percent_of_the_mean_size": 20.1, "mean_absolute_difference_in_changes_between_members_as_percent_of_their_mean_size": 26.4}, "B2GP-PLYP-D3(BJ) against ωB97M-V": {"on_each_member's_sign": {"agree": 3, "disagree": 0}, "on_each_pair's_order": {"agree": 3, "disagree": 0}, "mean_difference": 0.03, "mean_absolute_difference_as_percent_of_the_mean_size": 9.0, "mean_absolute_difference_in_changes_between_members_as_percent_of_their_mean_size": 12.2}, "CCSD(T) against ωB97M-V": {"on_each_member's_sign": {"agree": 3, "disagree": 0}, "on_each_pair's_order": {"agree": 3, "disagree": 0}, "mean_difference": 0.04, "mean_absolute_difference_as_percent_of_the_mean_size": 6.7, "mean_absolute_difference_in_changes_between_members_as_percent_of_their_mean_size": 9.8}}}, {"quantity": "the threshold at 0 K of dissociative ionisation, in eV", "methods_and_checks": ["A threshold is the least energy that an electron has to bring for the parts at rest, with no barrier or resonance calculated, and a negative one means that the step gives out energy. Single points in PySCF, in a triple-zeta basis with diffuse functions (quadruple zeta for CCSD(T)), on ωB97X-D3(BJ) structures, with a shared spin–orbit shift and, unless the value is vertical, zero-point energy. A member may never have been made. Each ion has the lowest form that any start reached. Other isomers weren't searched for, and may lie lower. The check that follows covers only the members that are marked as within it. On 16 measured thresholds of dissociative ionisation (of halomethanes, three hydrides and three carbonyls), ωB97M-V is off by a mean of 0.25 eV (2.1%), which passes the limit of 3% that was set beforehand, as do its trends."], "members": [{"member": "e⁻ + AlCl → Al⁺ + Cl + 2 e⁻", "ωB97M-V": 10.96, "PBE0-D3(BJ)": 11.19, "r²SCAN-D4": 11.31, "B2GP-PLYP-D3(BJ)": 11.03, "CCSD(T)": 11.14}, {"member": "e⁻ + AlCl2 → AlCl⁺ + Cl + 2 e⁻", "ωB97M-V": 12.13, "PBE0-D3(BJ)": 12.24, "r²SCAN-D4": 12.31, "B2GP-PLYP-D3(BJ)": 12.13, "CCSD(T)": 12.2}, {"member": "e⁻ + AlCl3 → AlCl2⁺ + Cl + 2 e⁻", "ωB97M-V": 12.74, "PBE0-D3(BJ)": 12.75, "r²SCAN-D4": 12.82, "B2GP-PLYP-D3(BJ)": 12.69, "CCSD(T)": 12.79}], "agreement": {"margin": 0.05, "all methods": {"on_each_member's_sign": {"agree": 3, "disagree": 0}, "on_each_pair's_order": {"agree": 3, "disagree": 0}}, "PBE0-D3(BJ) against ωB97M-V": {"on_each_member's_sign": {"agree": 3, "disagree": 0}, "on_each_pair's_order": {"agree": 3, "disagree": 0}, "mean_difference": 0.117, "mean_absolute_difference_as_percent_of_the_mean_size": 1.0, "mean_absolute_difference_in_changes_between_members_as_percent_of_their_mean_size": 12.4}, "r²SCAN-D4 against ωB97M-V": {"on_each_member's_sign": {"agree": 3, "disagree": 0}, "on_each_pair's_order": {"agree": 3, "disagree": 0}, "mean_difference": 0.203, "mean_absolute_difference_as_percent_of_the_mean_size": 1.7, "mean_absolute_difference_in_changes_between_members_as_percent_of_their_mean_size": 15.2}, "B2GP-PLYP-D3(BJ) against ωB97M-V": {"on_each_member's_sign": {"agree": 3, "disagree": 0}, "on_each_pair's_order": {"agree": 3, "disagree": 0}, "mean_difference": 0.00667, "mean_absolute_difference_as_percent_of_the_mean_size": 0.3, "mean_absolute_difference_in_changes_between_members_as_percent_of_their_mean_size": 6.7}, "CCSD(T) against ωB97M-V": {"on_each_member's_sign": {"agree": 3, "disagree": 0}, "on_each_pair's_order": {"agree": 3, "disagree": 0}, "mean_difference": 0.1, "mean_absolute_difference_as_percent_of_the_mean_size": 0.8, "mean_absolute_difference_in_changes_between_members_as_percent_of_their_mean_size": 7.3}}}, {"quantity": "the threshold at 0 K of dissociative attachment, with the electron on what remains, in eV", "methods_and_checks": ["A threshold is the least energy that an electron has to bring for the parts at rest, with no barrier or resonance calculated, and a negative one means that the step gives out energy. Single points in PySCF, in a triple-zeta basis with diffuse functions (quadruple zeta for CCSD(T)), on ωB97X-D3(BJ) structures, with a shared spin–orbit shift and, unless the value is vertical, zero-point energy. A member may never have been made. Each ion has the lowest form that any start reached. Other isomers weren't searched for, and may lie lower. Thresholds of attachment aren't checked against measurements."], "members": [{"member": "e⁻ + AlCl → Al⁻ + Cl", "ωB97M-V": 4.98, "PBE0-D3(BJ)": 4.6, "r²SCAN-D4": 4.56, "B2GP-PLYP-D3(BJ)": 4.85, "CCSD(T)": 4.74}, {"member": "e⁻ + AlCl2 → AlCl⁻ + Cl", "ωB97M-V": 2.83, "PBE0-D3(BJ)": 2.84, "r²SCAN-D4": 3.01, "B2GP-PLYP-D3(BJ)": 2.9, "CCSD(T)": 2.81}, {"member": "e⁻ + AlCl3 → AlCl2⁻ + Cl", "ωB97M-V": 2.58, "PBE0-D3(BJ)": 2.58, "r²SCAN-D4": 2.77, "B2GP-PLYP-D3(BJ)": 2.63, "CCSD(T)": 2.62}], "agreement": {"margin": 0.05, "all methods": {"on_each_member's_sign": {"agree": 3, "disagree": 0}, "on_each_pair's_order": {"agree": 3, "disagree": 0}}, "PBE0-D3(BJ) against ωB97M-V": {"on_each_member's_sign": {"agree": 3, "disagree": 0}, "on_each_pair's_order": {"agree": 3, "disagree": 0}, "mean_difference": -0.123, "mean_absolute_difference_as_percent_of_the_mean_size": 3.8, "mean_absolute_difference_in_changes_between_members_as_percent_of_their_mean_size": 16.3}, "r²SCAN-D4 against ωB97M-V": {"on_each_member's_sign": {"agree": 3, "disagree": 0}, "on_each_pair's_order": {"agree": 3, "disagree": 0}, "mean_difference": -0.0167, "mean_absolute_difference_as_percent_of_the_mean_size": 7.6, "mean_absolute_difference_in_changes_between_members_as_percent_of_their_mean_size": 25.4}, "B2GP-PLYP-D3(BJ) against ωB97M-V": {"on_each_member's_sign": {"agree": 3, "disagree": 0}, "on_each_pair's_order": {"agree": 3, "disagree": 0}, "mean_difference": -0.00333, "mean_absolute_difference_as_percent_of_the_mean_size": 2.4, "mean_absolute_difference_in_changes_between_members_as_percent_of_their_mean_size": 8.3}, "CCSD(T) against ωB97M-V": {"on_each_member's_sign": {"agree": 3, "disagree": 0}, "on_each_pair's_order": {"agree": 3, "disagree": 0}, "mean_difference": -0.0733, "mean_absolute_difference_as_percent_of_the_mean_size": 2.9, "mean_absolute_difference_in_changes_between_members_as_percent_of_their_mean_size": 11.7}}}]}